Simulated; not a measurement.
{"material": "amorphous SiO₂/largely crystalline HfO₂ with an oxide layer of 75% Nb and 25% La", "family": "dipole layers between amorphous silica and largely crystalline hafnia", "design": {"dopant": "Nb", "codopant": "La", "share": 25}, "added_cations_1e14_per_cm2": {"La": 1.81, "Nb": 5.44}, "method": "Learned potentials made this structure. NEP89 quenched the two films, and PET-MAD relaxed them, and then, with every mass set to 25 u, melted the middle of the stack at 5000 K, held it at 3200 K for 4.5 ps, cooled it to 1400 K in 9 ps and then to 100 K, and relaxed it. r²SCAN at 500 eV (PAW, Γ point, dipole correction) then relaxed it for up to 12 steps, towards 0.12 eV/Å. Atoms tagged 0 stayed where the potentials put them, and those tagged 2 moved as one body. The undoped stacks' and crystalline oxides' values were calculated beforehand in the DFT code, with the same PAW files. A threshold shift is the vacuum step of a blank, which is the same stack with a layer of HfO₂, less this stack's.", "check_against_measurements": "This method missed its check: for six elements, differences between mean shifts were 0.32 V off, where 0.25 was allowed and predicting no change gives 0.44. That supports a large change's direction, and not its size. The other quantities are unchecked. No measured shift was compared for Nb.", "limits": "There is no silicon channel, gate metal or fixed charge, and the layer was put at the interface by hand. The potentials have no explicit long-range electrostatics. PET-MAD's energies favour large dipoles more than r²SCAN's do, so it probably exaggerates differences between layers. The slab's free faces can set its gap. The melt's height is fixed by an assumed volume for each oxide, which the added thickness mostly repeats.", "note": "This is one small glass. Its step scatters from glass to glass by 0.6 to 1.2 V, depending on the layer, so only the mean of many is a prediction. A state's shares are as the DFT code divides it among the atoms, and another division would give other shares.", "zero_of_the_shifts": "The blank only adds HfO₂ to HfO₂, which should shift nothing, yet its vacuum step lies 0.26 ± 0.05 V from that of the stack with no layer, for an unknown cause. So the zero of these shifts is unsure by about that much, and those from the blank were mostly more negative than the measured ones. This layer's mean shift is negative from the blank and positive from the stack with no layer, so the calculation doesn't show which way it moves a threshold.", "threshold_shift_of_all_cells_V": {"mean": -0.256, "standard_error": 0.071, "cells": 127, "mean_from_the_stack_with_no_layer": 0.009}, "r2SCAN": {"vacuum_step_hafnia_less_silica_eV": -0.252, "slab_gap_eV": 2.862, "highest_filled_state_shares": {"O": 0.94, "Si": 0.0, "Hf": 0.05, "Nb": 0.0, "La": 0.0}, "lowest_empty_state_shares": {"O": 0.33, "Si": 0.04, "Hf": 0.0, "Nb": 0.63, "La": 0.0}, "threshold_shift_V": -1.268, "largest_force_left_eV_per_angstrom": 0.099, "dopants": {"La": {"effective_coordination_number": 5.83, "oxygen_bond_angstrom": 2.446, "share_of_its_oxygens_on_Si": 0.14, "share_of_its_oxygens_on_Hf": 0.71}, "Nb": {"effective_coordination_number": 4.79, "oxygen_bond_angstrom": 1.921, "share_of_its_oxygens_on_Si": 0.3, "share_of_its_oxygens_on_Hf": 0.52}}, "Si_O_Si_bridges": 41, "oxygens_on_one_Si": 13, "O_O_bonds": 0}, "structure_from_the_learned_potentials": {"cell_angstrom": [10.5, 10.5, 30.0], "elements": "O Si O Si O O O Si O O Si Si O O Si Si O Si O Si O O O O O O Si O O Si Si O Si O O O O O O O O O Si O Si Si Si Si O O O O O O O O Si Si O O O O Si Si O O Si O O O O Si O O Hf O Hf O O O O O O O Hf Hf O Hf O O O O O O O O O O O Hf O Hf O O O Hf Hf O Hf O Hf O O O O Hf O O O O O Hf Hf Hf O Hf O Hf O O O O O Hf Hf O Hf Hf Hf O Hf O Hf O Nb O O O O O O La Nb O La O O O Nb O O O O Nb O Nb O O O Nb", "tags": "10011010111001110001011000111001110010000001100101111000100010110011111012112111111111122212211122222221211122212221212122211111222121122221112211111111111111111111111111", "positions_angstrom": [[5.252, 8.847, 13.638], [8.084, 5.656, 6.753], [2.458, 1.23, 7.95], [8.776, 4.584, 14.26], [4.199, 6.048, 10.047], [4.621, 7.228, 5.658], [2.298, 3.036, 10.033], [8.967, 0.831, 7.338], [5.044, 6.453, 12.449], [5.827, 8.406, 10.901], [1.981, 3.498, 11.576], [7.81, 8.662, 6.955], [7.625, 8.585, 8.588], [8.585, 6.897, 10.872], [4.428, 5.312, 11.48], [6.619, 9.224, 9.749], [8.011, 5.58, 8.382], [2.859, 3.557, 5.92], [8.404, 7.239, 6.426], [8.796, 7.161, 12.491], [5.014, 1.647, 7.396], [10.232, 10.231, 11.243], [8.46, 0.501, 16.72], [6.356, 9.006, 6.323], [0.539, 3.223, 8.118], [4.599, 8.04, 8.122], [5.589, 2.426, 11.33], [8.931, 4.456, 10.371], [5.45, 4.028, 11.522], [5.016, 5.669, 6.072], [3.93, 6.607, 8.548], [8.619, 3.582, 12.967], [1.262, 7.347, 9.481], [3.032, 4.655, 11.976], [9.648, 1.973, 6.389], [4.716, 5.544, 7.65], [7.672, 10.131, 10.618], [10.43, 6.488, 9.106], [6.643, 5.344, 5.988], [5.637, 10.237, 8.912], [2.336, 6.854, 8.306], [2.965, 3.714, 7.532], [6.07, 1.26, 8.543], [4.322, 1.512, 11.7], [5.833, 7.874, 12.48], [10.417, 3.417, 6.599], [4.815, 8.59, 6.592], [5.157, 8.767, 15.301], [9.85, 0.458, 8.632], [10.432, 7.462, 18.833], [9.318, 8.56, 15.942], [0.522, 4.152, 11.78], [1.624, 7.397, 11.048], [3.967, 4.629, 5.326], [7.546, 1.38, 7.896], [0.984, 8.976, 9.198], [3.071, 0.941, 12.601], [3.644, 0.997, 6.808], [3.87, 9.921, 6.377], [9.304, 4.615, 6.369], [1.956, 2.132, 12.416], [1.226, 3.705, 5.617], [8.998, 5.892, 9.652], [9.509, 3.635, 11.61], [8.76, 9.914, 6.55], [3.258, 1.998, 5.561], [0.009, 10.066, 9.736], [7.377, 7.757, 12.939], [5.964, 2.265, 9.769], [9.441, 2.085, 11.141], [1.234, 3.872, 17.427], [2.073, 2.758, 8.484], [10.186, 4.831, 19.29], [3.238, 9.112, 22.853], [6.637, 6.284, 20.45], [6.422, 7.66, 18.93], [1.485, 7.998, 23.138], [0.383, 1.115, 16.007], [8.295, 5.071, 20.882], [2.999, 2.808, 19.004], [3.385, 0.827, 14.138], [8.491, 7.651, 20.902], [4.907, 10.458, 20.894], [10.308, 2.38, 18.967], [5.065, 9.083, 19.415], [3.297, 6.439, 20.471], [6.846, 2.337, 18.931], [10.236, 0.085, 24.241], [8.485, 4.183, 24.667], [4.984, 4.182, 24.674], [0.877, 9.853, 14.362], [8.487, 1.377, 24.616], [1.488, 9.437, 24.665], [4.957, 7.798, 21.043], [6.954, 10.236, 19.172], [1.407, 7.772, 20.975], [10.235, 9.113, 22.852], [8.484, 9.435, 24.667], [4.985, 6.625, 24.617], [3.237, 5.332, 24.243], [10.233, 1.335, 22.656], [3.238, 0.082, 24.244], [1.482, 6.626, 24.61], [9.963, 10.01, 19.524], [1.482, 1.378, 24.613], [10.456, 1.116, 20.519], [10.118, 6.442, 20.587], [4.926, 4.62, 17.282], [6.736, 0.083, 24.243], [3.238, 3.863, 22.852], [8.484, 2.747, 23.141], [1.832, 0.119, 20.264], [6.732, 3.864, 22.854], [3.237, 1.336, 22.661], [4.986, 9.434, 24.67], [8.456, 3.666, 19.434], [6.73, 6.586, 22.661], [2.517, 10.003, 12.056], [6.733, 9.114, 22.851], [1.507, 2.553, 21.0], [10.235, 6.585, 22.657], [8.484, 7.998, 23.141], [6.734, 5.332, 24.245], [6.362, 0.839, 17.389], [8.514, 2.138, 20.95], [10.24, 2.825, 16.753], [2.852, 4.869, 15.666], [2.304, 0.225, 15.722], [1.488, 4.184, 24.667], [3.237, 6.586, 22.659], [4.989, 1.376, 24.619], [5.039, 2.501, 21.036], [8.487, 6.624, 24.611], [3.43, 1.399, 20.407], [1.289, 8.956, 19.166], [10.237, 3.861, 22.852], [4.986, 7.996, 23.142], [1.487, 2.747, 23.14], [10.236, 5.332, 24.24], [5.105, 7.258, 15.852], [6.554, 1.229, 20.584], [4.589, 0.43, 18.423], [4.985, 2.746, 23.144], [6.734, 1.338, 22.659], [9.573, 10.207, 15.345], [7.441, 4.846, 15.186], [6.159, 9.747, 16.139], [10.001, 8.172, 12.75], [3.292, 8.049, 19.004], [6.187, 2.512, 16.312], [6.842, 1.75, 12.146], [8.461, 8.616, 18.24], [3.206, 3.738, 17.013], [7.179, 5.108, 18.592], [2.916, 7.096, 16.451], [9.946, 3.946, 15.148], [2.681, 5.371, 18.691], [4.914, 5.327, 20.488], [6.7, 4.229, 16.854], [2.199, 7.514, 13.909], [3.654, 9.252, 15.731], [8.49, 3.468, 17.341], [9.154, 5.93, 13.456], [1.394, 8.549, 12.759], [1.578, 5.225, 20.922], [8.411, 0.739, 11.936], [3.045, 2.011, 16.412], [1.574, 9.425, 17.265], [8.658, 0.17, 13.681], [1.456, 3.996, 19.491]]}, "structure_after_r2SCAN": {"cell_angstrom": [10.5, 10.5, 30.0], "elements": "O Si O Si O O O Si O O Si Si O O Si Si O Si O Si O O O O O O Si O O Si Si O Si O O O O O O O O O Si O Si Si Si Si O O O O O O O O Si Si O O O O Si Si O O Si O O O O Si O O Hf O Hf O O O O O O O Hf Hf O Hf O O O O O O O O O O O Hf O Hf O O O Hf Hf O Hf O Hf O O O O Hf O O O O O Hf Hf Hf O Hf O Hf O O O O O Hf Hf O Hf Hf Hf O Hf O Hf O Nb O O O O O O La Nb O La O O O Nb O O O O Nb O Nb O O O Nb", "tags": "10011010111001110001011000111001110010000001100101111000100010110011111012112111111111122212211122222221211122212221212122211111222121122221112211111111111111111111111111", "positions_angstrom": [[5.392, 8.898, 13.51], [8.084, 5.656, 6.753], [2.458, 1.23, 7.95], [8.946, 4.576, 14.128], [4.205, 6.046, 10.039], [4.621, 7.228, 5.658], [2.315, 3.036, 10.023], [8.967, 0.831, 7.338], [5.084, 6.441, 12.432], [5.892, 8.33, 10.847], [2.025, 3.477, 11.578], [7.81, 8.662, 6.955], [7.625, 8.585, 8.588], [8.607, 6.899, 10.842], [4.446, 5.312, 11.472], [6.637, 9.229, 9.741], [8.011, 5.58, 8.382], [2.859, 3.557, 5.92], [8.404, 7.239, 6.426], [8.897, 7.155, 12.445], [5.014, 1.647, 7.396], [10.256, 10.269, 11.233], [8.761, 0.564, 16.542], [6.356, 9.006, 6.323], [0.539, 3.223, 8.118], [4.599, 8.04, 8.122], [5.624, 2.446, 11.265], [8.998, 4.446, 10.295], [5.467, 4.034, 11.49], [5.016, 5.669, 6.072], [3.93, 6.607, 8.548], [8.623, 3.588, 12.857], [1.261, 7.347, 9.458], [3.055, 4.65, 11.971], [9.648, 1.973, 6.389], [4.716, 5.544, 7.65], [7.674, 10.137, 10.614], [10.43, 6.488, 9.106], [6.643, 5.344, 5.988], [5.637, 10.237, 8.912], [2.336, 6.854, 8.306], [2.965, 3.714, 7.532], [6.07, 1.26, 8.543], [4.352, 1.494, 11.478], [5.924, 7.828, 12.429], [10.417, 3.417, 6.599], [4.815, 8.59, 6.592], [5.41, 8.764, 15.168], [9.85, 0.458, 8.632], [10.692, 7.445, 18.558], [9.524, 8.554, 15.737], [0.556, 4.096, 11.768], [1.668, 7.351, 11.003], [3.967, 4.629, 5.326], [7.546, 1.38, 7.896], [0.984, 8.976, 9.198], [3.15, 0.874, 12.398], [3.644, 0.997, 6.808], [3.87, 9.921, 6.377], [9.304, 4.615, 6.369], [2.051, 2.099, 12.4], [1.226, 3.705, 5.617], [9.007, 5.898, 9.633], [9.547, 3.615, 11.529], [8.76, 9.914, 6.55], [3.258, 1.998, 5.561], [0.041, 10.091, 9.734], [7.453, 7.655, 12.928], [6.043, 2.325, 9.715], [9.453, 2.083, 11.023], [1.482, 3.851, 17.119], [2.073, 2.758, 8.484], [10.446, 4.829, 18.987], [3.501, 9.105, 22.551], [6.882, 6.283, 20.172], [6.653, 7.654, 18.64], [1.749, 7.99, 22.837], [0.662, 1.08, 15.819], [8.583, 5.084, 20.623], [3.23, 2.793, 18.681], [3.595, 0.618, 13.882], [8.745, 7.657, 20.584], [5.154, 10.46, 20.596], [10.579, 2.38, 18.696], [5.307, 9.077, 19.119], [3.547, 6.432, 20.178], [7.084, 2.365, 18.637], [10.5, 0.077, 23.939], [8.748, 4.175, 24.366], [5.247, 4.174, 24.373], [1.066, 9.88, 14.145], [8.751, 1.369, 24.314], [1.751, 9.429, 24.363], [5.214, 7.803, 20.74], [7.192, 10.244, 18.906], [1.675, 7.767, 20.681], [10.498, 9.105, 22.55], [8.748, 9.427, 24.365], [5.249, 6.618, 24.316], [3.5, 5.325, 23.942], [10.496, 1.328, 22.355], [3.501, 0.074, 23.942], [1.746, 6.619, 24.308], [10.223, 10.001, 19.273], [1.745, 1.37, 24.312], [10.728, 1.11, 20.24], [10.375, 6.423, 20.296], [5.145, 4.562, 17.06], [6.999, 0.075, 23.942], [3.502, 3.855, 22.551], [8.747, 2.739, 22.84], [2.093, 0.13, 19.938], [6.995, 3.856, 22.552], [3.501, 1.328, 22.36], [5.25, 9.426, 24.369], [8.724, 3.675, 19.188], [6.994, 6.579, 22.36], [2.542, 9.995, 11.776], [6.997, 9.106, 22.55], [1.772, 2.555, 20.699], [10.499, 6.577, 22.355], [8.748, 7.99, 22.839], [6.998, 5.324, 23.944], [6.62, 0.843, 17.124], [8.774, 2.135, 20.653], [10.472, 2.777, 16.528], [3.109, 4.848, 15.358], [2.564, 0.198, 15.53], [1.752, 4.177, 24.365], [3.5, 6.578, 22.358], [5.252, 1.369, 24.318], [5.293, 2.502, 20.724], [8.75, 6.616, 24.309], [3.692, 1.398, 20.095], [1.534, 8.944, 18.899], [10.5, 3.853, 22.55], [5.249, 7.988, 22.84], [1.751, 2.739, 22.838], [10.5, 5.325, 23.938], [5.329, 7.227, 15.618], [6.8, 1.236, 20.295], [4.843, 0.459, 18.14], [5.248, 2.738, 22.842], [6.998, 1.33, 22.358], [9.817, 10.201, 15.172], [7.651, 4.902, 15.063], [6.5, 9.687, 15.95], [10.073, 8.205, 12.676], [3.533, 8.051, 18.71], [6.458, 2.487, 16.019], [6.847, 1.776, 12.117], [8.701, 8.608, 18.031], [3.447, 3.714, 16.706], [7.399, 5.098, 18.39], [3.131, 7.066, 16.22], [10.149, 3.873, 14.906], [2.923, 5.37, 18.385], [5.158, 5.329, 20.223], [6.928, 4.184, 16.683], [2.369, 7.568, 13.783], [3.964, 9.281, 15.716], [8.748, 3.494, 17.11], [9.372, 5.907, 13.329], [1.487, 8.56, 12.643], [1.837, 5.213, 20.626], [8.426, 0.781, 11.898], [3.332, 1.988, 16.087], [1.74, 9.352, 16.971], [8.765, 0.236, 13.616], [1.712, 3.984, 19.19]]}, "run_times": ["melt and quench of 2 cells with the learned potential PET-MAD, 64 runs (170 atoms): 2,543 to 5,488 s each on 4 vCPUs (AMD EPYC, Intel Xeon).", "r²SCAN relaxation, 128 runs (170 atoms): 110 to 845 s each on 16 vCPUs (AMD EPYC, Intel Xeon).", "HSE06 single point, 4 runs (170 atoms): 463 to 545 s each on 16 vCPUs (AMD EPYC)."]}